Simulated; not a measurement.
{"formula": "Ca2Rh3IrP4", "space_group": "P-4m2", "property": "plasma frequency and Fermi velocity", "method": {"name": "r²SCAN", "program": "The DFT code and BoltzTraP2 26.3.1", "known_error": "In our tests on 28 metals, its plasma frequencies missed the measured ones by 13% in the median and were mostly too high, most of all in the magnets Fe and FeSn, at 1.7 and 2.6 times the measured."}, "notes": ["BoltzTraP2 interpolated the bands from 315 irreducible k-points. The sums over the Fermi surface are at 300 K, without spin–orbit coupling. The plasma frequency is Drude's, unscreened. All electrons are taken to have one mean free path λ, which isn't calculated. Correlations that make electrons heavier are left out."], "structure": {"cell": {"a": 4.091, "c": 9.576}, "sites": [["Ca", "2g", 0, 0.5, 0.2612], ["Rh", "1a", 0, 0, 0], ["Rh", "2g", 0, 0.5, 0.6167], ["Ir", "1b", 0.5, 0.5, 0], ["P", "1c", 0.5, 0.5, 0.5], ["P", "1d", 0, 0, 0.5], ["P", "2g", 0, 0.5, 0.8632]], "relaxed_in": "r²SCAN", "starting_structure": "a calculated one from the Alexandria database"}, "values": {"plasma_frequency_eV": 3.97, "rms_fermi_velocity_1e5_m_per_s": 5.51, "resistivity_times_mean_free_path_1e-16_ohm_m2": 18.1, "lowest_plasma_frequency_eV": 1.73, "highest_plasma_frequency_eV": 4.71, "resistivity_times_mean_free_path_along_best_axis_1e-16_ohm_m2": 12.9, "resistivity_times_mean_free_path_along_worst_axis_1e-16_ohm_m2": 95.7}, "ground_state": {"method": "r²SCAN", "program": "dft", "energy_above_hull_meV_per_atom": 88, "magnetic_order": "none"}, "notes_on_the_results": {"notes": ["The plasma frequency is 4.71 eV in the ab plane and 1.73 along c, with a root mean square of 3.97. On their own k-mesh, these sums have 0.32 states per eV and atom at the Fermi level.", "The resistivity times λ is 12.9 × 10⁻¹⁶ Ω m² in the ab plane and 95.7 along c, with a harmonic mean of 18.1."]}, "run_times": {"this_property": ["r²SCAN single point with band energies (10 atoms, 294 k-points, bands at 56 k-points): 28 s on 4 vCPUs (AMD EPYC).", "r²SCAN single point with band energies, 4 runs (10 atoms, 294 k-points): from 14 s (bands at 135 k-points) to 21 s (bands at 320 k-points) on 16 vCPUs (AMD EPYC), summing to 72 s.", "BoltzTraP2, band interpolation and Boltzmann transport, 3 runs (10 atoms, 7 bands): from 6 s (56 irreducible k-points) to 8 s (315 irreducible k-points) on 4 vCPUs (AMD EPYC), summing to 22 s.", "Together these used 23 vCPU-minutes."]}}